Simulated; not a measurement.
{"pair": "Cl–Tl", "atomic_numbers": [17, 81], "series": ["Short-range repulsion between Cl and another atom", "Short-range repulsion between Tl and another atom"], "about": "The energy of two neutral atoms as they're pushed together, over that of the separate atoms in the same method. It sets how an ion scatters and slows in plasma etching, sputtering and implantation. Each value is that of the lowest electronic state found with the nuclei at rest. A real collision can be too fast to stay in that state, and can eject electrons, and in a solid the neighbours change the last few eV.", "method": "All-electron calculations in PySCF, spin-unrestricted, with scalar relativity (spin-free X2C), Gaussian nuclei, density fitting and no spin–orbit coupling. The basis is Dyall's uncontracted all-electron triple-zeta one, to which we added even-tempered diffuse functions, and d and f functions in its gaps. It has no counterpoise correction. Of the functionals, r²SCAN is the main one, and only ωB97M-V has a term for dispersion.", "search": "At each distance r²SCAN searched the spins and the numbers of filled σ, π, δ and φ orbitals, in the like double-zeta basis, with real orbitals and the symmetry C2v. It moved one electron at a time, tried the neighbouring distances' configurations and orbitals, and tried opposite spins on the two atoms. The other methods ranked up to twelve of its configurations within 2 eV of its lowest, in that basis. Its own lowest few and each of theirs were then run in the triple-zeta basis, where each method gives its lowest. They all start from r²SCAN's orbitals, so they can miss a state that it puts higher or lacks, as where Hartree–Fock would part the two spins further, or slide into another of the same symmetry. No solution's stability was tested, so one may be a saddle point, and too high. For each free atom, up to eight within 2 eV were run in every method. A d-block atom was also run from every high-spin filling of its s and d orbitals, and of their hybrids. Under about 100 eV, Hartree–Fock then made a like search of its own for the pair, and gives the lower of its two results. MP2 and CCSD(T) weren't run on that search's states.", "correlated_methods": "CCSD(T) is unrestricted MP2 in the triple-zeta basis, plus the difference between CCSD(T) and MP2 in the double-zeta one, without its highest empty orbitals. For the pair it's the lowest over the configurations that are lowest in r²SCAN, ωB97M-V or MP2. A run with an amplitude over 0.6 has broken down, and isn't counted, for the pair or for an atom. CCSD(T) also needs the same Hartree–Fock determinant in both bases. So under 100 eV it isn't given where a jump in the difference between their MP2 correlation energies suggests otherwise, as at about 0.2% of points. MP2 and CCSD(T) correlate the outer 20 of the 98 electrons, and are given only at distances where a gap still lies between those and the rest. In MP2 tests of four heavy pairs that freeze shallow shells, that raised the repulsion by up to 4% at 20 to 110 eV, and by up to 16% at a few eV.", "formulas": "ZBL, Kr–C and Molière aren't calculations of this pair. They're the general screened Coulomb formulas that simulators of sputtering and implantation use, with the last two on Firsov's screening length, as in SDTrimSP's manual (Mutzke et al., report IPP 2019-02).", "numerical_checks": "A sample of 89 pairs was searched again, about twice as widely. Atoms with open d shells are the hardest to search, and there is one such atom in 39 of those pairs, and two in 14. Of the sample's 1845 distances, the second search was over 0.05 eV lower at 5 (at worst by 0.08 eV, for Mg–La at 2.2 Å, or 4% of its energy of 2.11 eV), and the first at 4 (at worst by 0.12 eV, for Br–Zr at 2 Å, or 7.1% of its energy of -1.67 eV). At 24 test geometries of 12 pairs, a much finer grid, exact integrals on the same density, and dropping fewer nearly dependent functions each moved r²SCAN's repulsion by at most 0.004 eV, and at most 0.7%.", "lab_check": "This sort of pair hasn't been checked against measurements, which we have only for pairs of noble gases. Pairs of noble gases missed our check against 26 curves of 14 pairs, which were fitted to the scattering of fast beams between 1954 and 1974, and mostly come from one review (Leonas, Sov. Phys. Usp. 15, 266 (1973)). At the middles of those curves, from 0.4 to 78 eV, r²SCAN's closest approach is off by a mean 5.4% (the mark was 5%, the signed mean is +3.7% and the worst 13%), CCSD(T)'s by 5.4% and the ZBL formula's by 9.7%. In its changes between pairs, of a mean 0.61 Å, r²SCAN is off by 21% (the mark was a third), with the right sign in 219 of the 222 over 0.1 Å.", "doubts": ["All the methods lack spin–orbit coupling, which is strong in Tl. In rough tests of six pairs with W, Pt, Pb or Bi (smeared r²SCAN without spin, in the double-zeta basis), it raised the repulsion by 8 to 48% at 2 to 5 eV, and moved it by up to 5% near 35 eV, and by at most 0.6% over 200 eV. So the last few eV are probably too low, and the free atom's spin needn't be the real one's."], "free_atoms_in_r²SCAN": {"Cl": {"spin": 1, "highest_filled_level_eV": -8.44}, "Tl": {"spin": 1, "highest_filled_level_eV": -2.89}}, "energies_eV": [{"distance_Å": 0.3, "r²SCAN": 8035.7, "LDA": 8017.2, "PBE0": 8031.6, "ωB97M-V": 8035.5, "Hartree–Fock": 8044.5, "ZBL": 8594.7, "Kr–C": 7951.3, "Molière": 8450.2}, {"distance_Å": 0.35, "r²SCAN": 5423.9, "LDA": 5407.4, "PBE0": 5420.7, "ωB97M-V": 5424.2, "Hartree–Fock": 5433.4, "ZBL": 5769.2, "Kr–C": 5315.8, "Molière": 5911.0}, {"distance_Å": 0.4, "r²SCAN": 3772.3, "LDA": 3758.0, "PBE0": 3769.6, "ωB97M-V": 3772.6, "Hartree–Fock": 3781.0, "ZBL": 4007.5, "Kr–C": 3669.7, "Molière": 4263.8}, {"distance_Å": 0.45, "r²SCAN": 2683.0, "LDA": 2671.0, "PBE0": 2681.1, "ωB97M-V": 2683.5, "Hartree–Fock": 2691.0, "MP2": 2686.4, "CCSD(T)": 2687.1, "ZBL": 2861.1, "Kr–C": 2599.8, "Molière": 3143.6}, {"distance_Å": 0.5, "r²SCAN": 1955.4, "LDA": 1945.3, "PBE0": 1954.1, "ωB97M-V": 1956.1, "Hartree–Fock": 1962.1, "MP2": 1957.7, "CCSD(T)": 1958.7, "ZBL": 2088.8, "Kr–C": 1881.9, "Molière": 2355.2}, {"distance_Å": 0.6, "r²SCAN": 1110.2, "LDA": 1102.1, "PBE0": 1109.2, "ωB97M-V": 1110.7, "Hartree–Fock": 1116.1, "MP2": 1111.9, "CCSD(T)": 1112.9, "ZBL": 1173.1, "Kr–C": 1038.2, "Molière": 1367.7}, {"distance_Å": 0.7, "r²SCAN": 660.6, "LDA": 653.6, "PBE0": 659.7, "ωB97M-V": 660.6, "Hartree–Fock": 666.2, "MP2": 661.7, "CCSD(T)": 662.7, "ZBL": 694.3, "Kr–C": 603.9, "Molière": 819.6}, {"distance_Å": 0.8, "r²SCAN": 398.6, "LDA": 393.1, "PBE0": 397.9, "ωB97M-V": 398.6, "Hartree–Fock": 403.0, "MP2": 398.9, "CCSD(T)": 399.9, "ZBL": 427.2, "Kr–C": 365.1, "Molière": 501.9}, {"distance_Å": 0.9, "r²SCAN": 246.6, "LDA": 242.2, "PBE0": 246.1, "ωB97M-V": 246.5, "Hartree–Fock": 250.2, "MP2": 246.3, "CCSD(T)": 247.2, "ZBL": 271.0, "Kr–C": 227.2, "Molière": 312.4}, {"distance_Å": 1.0, "r²SCAN": 157.1, "LDA": 153.6, "PBE0": 156.8, "ωB97M-V": 157.2, "Hartree–Fock": 160.4, "MP2": 156.7, "CCSD(T)": 157.6, "ZBL": 176.3, "Kr–C": 144.4, "Molière": 196.9}, {"distance_Å": 1.1, "r²SCAN": 102.5, "LDA": 99.52, "PBE0": 102.3, "ωB97M-V": 102.6, "Hartree–Fock": 105.6, "MP2": 102.0, "CCSD(T)": 102.9, "ZBL": 117.2, "Kr–C": 93.24, "Molière": 125.3}, {"distance_Å": 1.2, "r²SCAN": 67.55, "LDA": 64.99, "PBE0": 67.41, "ωB97M-V": 67.65, "Hartree–Fock": 70.59, "MP2": 67.17, "CCSD(T)": 67.93, "ZBL": 79.45, "Kr–C": 60.96, "Molière": 80.45}, {"distance_Å": 1.3, "r²SCAN": 44.35, "LDA": 42.12, "PBE0": 44.26, "ωB97M-V": 44.47, "Hartree–Fock": 47.23, "MP2": 44.05, "CCSD(T)": 44.75, "ZBL": 54.8, "Kr–C": 40.24, "Molière": 52.0}, {"distance_Å": 1.4, "r²SCAN": 28.58, "LDA": 26.65, "PBE0": 28.53, "ωB97M-V": 28.72, "Hartree–Fock": 31.25, "MP2": 28.36, "CCSD(T)": 28.97, "ZBL": 38.42, "Kr–C": 26.77, "Molière": 33.82}, {"distance_Å": 1.5, "r²SCAN": 17.76, "LDA": 16.09, "PBE0": 17.74, "ωB97M-V": 17.88, "Hartree–Fock": 20.17, "MP2": 17.59, "CCSD(T)": 18.12, "ZBL": 27.33, "Kr–C": 17.92, "Molière": 22.1}, {"distance_Å": 1.6, "r²SCAN": 10.32, "LDA": 8.874, "PBE0": 10.33, "ωB97M-V": 10.42, "Hartree–Fock": 12.48, "MP2": 10.18, "CCSD(T)": 10.64, "ZBL": 19.7, "Kr–C": 12.06, "Molière": 14.51}, {"distance_Å": 1.8, "r²SCAN": 1.733, "LDA": 0.616, "PBE0": 1.764, "ωB97M-V": 1.789, "Hartree–Fock": 3.492, "MP2": 1.621, "CCSD(T)": 1.966, "ZBL": 10.61, "Kr–C": 5.531, "Molière": 6.325}, {"distance_Å": 2.0, "r²SCAN": -2.2, "LDA": -3.097, "PBE0": -2.145, "ωB97M-V": -2.159, "Hartree–Fock": -0.671, "MP2": -2.285, "CCSD(T)": -2.01, "ZBL": 5.941, "Kr–C": 2.57, "Molière": 2.792}, {"distance_Å": 2.2, "r²SCAN": -3.869, "LDA": -4.618, "PBE0": -3.794, "ωB97M-V": -3.821, "Hartree–Fock": -2.459, "MP2": -3.926, "CCSD(T)": -3.691, "ZBL": 3.432, "Kr–C": 1.207, "Molière": 1.245}], "closest_approach": {"about": "The turning point of a head-on collision with that energy in the centre-of-mass frame, by interpolating each method's energies.", "values": [{"energy_eV": 1, "distance_Å": {"r²SCAN": 1.827, "LDA": 1.786, "PBE0": 1.829, "ωB97M-V": 1.829, "Hartree–Fock": 1.899, "MP2": 1.823, "CCSD(T)": 1.836, "ZBL": 2.681, "Kr–C": 2.25, "Molière": 2.255}, "formulas'_errors_in_%_of_r²SCAN's_distance": {"ZBL": 46.7, "Kr–C": 23.1, "Molière": 23.4}, "of_the_methods_but_Hartree–Fock": {"spread_in_%_of_r²SCAN's_distance": 2.8, "against_ZBL": "all stop the atoms closer together"}}, {"energy_eV": 3, "distance_Å": {"r²SCAN": 1.758, "LDA": 1.724, "PBE0": 1.759, "ωB97M-V": 1.76, "Hartree–Fock": 1.817, "MP2": 1.755, "CCSD(T)": 1.766, "ZBL": 2.25, "Kr–C": 1.959, "Molière": 1.982}, "formulas'_errors_in_%_of_r²SCAN's_distance": {"ZBL": 28.0, "Kr–C": 11.4, "Molière": 12.7}, "of_the_methods_but_Hartree–Fock": {"spread_in_%_of_r²SCAN's_distance": 2.4, "against_ZBL": "all stop the atoms closer together"}}, {"energy_eV": 10, "distance_Å": {"r²SCAN": 1.605, "LDA": 1.582, "PBE0": 1.605, "ωB97M-V": 1.607, "Hartree–Fock": 1.642, "MP2": 1.603, "CCSD(T)": 1.611, "ZBL": 1.82, "Kr–C": 1.648, "Molière": 1.689}, "formulas'_errors_in_%_of_r²SCAN's_distance": {"ZBL": 13.4, "Kr–C": 2.6, "Molière": 5.2}, "of_the_methods_but_Hartree–Fock": {"spread_in_%_of_r²SCAN's_distance": 1.8, "against_ZBL": "all stop the atoms closer together"}}, {"energy_eV": 30, "distance_Å": {"r²SCAN": 1.389, "LDA": 1.375, "PBE0": 1.389, "ωB97M-V": 1.39, "Hartree–Fock": 1.41, "MP2": 1.388, "CCSD(T)": 1.392, "ZBL": 1.472, "Kr–C": 1.372, "Molière": 1.428}, "formulas'_errors_in_%_of_r²SCAN's_distance": {"ZBL": 6.0, "Kr–C": -1.3, "Molière": 2.8}, "of_the_methods_but_Hartree–Fock": {"spread_in_%_of_r²SCAN's_distance": 1.2, "against_ZBL": "all stop the atoms closer together"}}, {"energy_eV": 100, "distance_Å": {"r²SCAN": 1.106, "LDA": 1.099, "PBE0": 1.105, "ωB97M-V": 1.106, "Hartree–Fock": 1.113, "MP2": 1.105, "CCSD(T)": 1.107, "ZBL": 1.14, "Kr–C": 1.084, "Molière": 1.151}, "formulas'_errors_in_%_of_r²SCAN's_distance": {"ZBL": 3.1, "Kr–C": -2.0, "Molière": 4.1}, "of_the_methods_but_Hartree–Fock": {"spread_in_%_of_r²SCAN's_distance": 0.7, "against_ZBL": "all stop the atoms closer together"}}, {"energy_eV": 300, "distance_Å": {"r²SCAN": 0.858, "LDA": 0.855, "PBE0": 0.858, "ωB97M-V": 0.858, "Hartree–Fock": 0.861, "MP2": 0.858, "CCSD(T)": 0.859, "ZBL": 0.877, "Kr–C": 0.841, "Molière": 0.909}, "formulas'_errors_in_%_of_r²SCAN's_distance": {"ZBL": 2.2, "Kr–C": -2.1, "Molière": 5.8}, "of_the_methods_but_Hartree–Fock": {"spread_in_%_of_r²SCAN's_distance": 0.5, "against_ZBL": "all stop the atoms closer together"}}, {"energy_eV": 1000, "distance_Å": {"r²SCAN": 0.62, "LDA": 0.618, "PBE0": 0.619, "ωB97M-V": 0.62, "Hartree–Fock": 0.621, "MP2": 0.62, "CCSD(T)": 0.62, "ZBL": 0.63, "Kr–C": 0.607, "Molière": 0.661}, "formulas'_errors_in_%_of_r²SCAN's_distance": {"ZBL": 1.6, "Kr–C": -2.1, "Molière": 6.6}, "of_the_methods_but_Hartree–Fock": {"spread_in_%_of_r²SCAN's_distance": 0.3, "against_ZBL": "all stop the atoms closer together"}}, {"energy_eV": 3000, "distance_Å": {"r²SCAN": 0.4332, "LDA": 0.4326, "PBE0": 0.4331, "ωB97M-V": 0.4332, "Hartree–Fock": 0.4336, "ZBL": 0.4427, "Kr–C": 0.4288, "Molière": 0.4579}, "formulas'_errors_in_%_of_r²SCAN's_distance": {"ZBL": 2.2, "Kr–C": -1.0, "Molière": 5.7}, "of_the_methods_but_Hartree–Fock": {"spread_in_%_of_r²SCAN's_distance": 0.2, "against_ZBL": "all stop the atoms closer together"}}]}, "momentum_transfer_cross_section": {"about": "The classical scattering integral of 1 − cos θ over the impact area, at that energy in the centre-of-mass frame, by our own quadrature. A calculated curve counts only where it's positive, so the pair's attraction is left out. The nuclear stopping is the energy that the moving atom loses to one at rest, integrated over the impact area, and so is that area times half its loss in a head-on collision. It's for the elements' mean masses, and leaves out electronic stopping.", "values": [{"energy_eV": 100, "area_Å²": {"r²SCAN": 4.51, "LDA": 4.44, "PBE0": 4.5, "ωB97M-V": 4.51, "Hartree–Fock": 4.59, "MP2": 4.5, "CCSD(T)": 4.52, "ZBL": 4.76, "Kr–C": 4.27, "Molière": 4.74}, "formulas'_errors_in_%_of_r²SCAN's_area": {"ZBL": 5.7, "Kr–C": -5.3, "Molière": 5.2}, "nuclear_stopping": {"Cl on Tl": {"energy_in_the_laboratory_eV": 117, "eV_Å²": {"r²SCAN": 133.0, "ZBL": 141.0}}, "Tl on Cl": {"energy_in_the_laboratory_eV": 677, "eV_Å²": {"r²SCAN": 768.0, "ZBL": 812.0}}}}, {"energy_eV": 300, "area_Å²": {"r²SCAN": 2.77, "LDA": 2.75, "PBE0": 2.77, "ωB97M-V": 2.77, "Hartree–Fock": 2.79, "MP2": 2.77, "CCSD(T)": 2.78, "ZBL": 2.89, "Kr–C": 2.65, "Molière": 3.05}, "formulas'_errors_in_%_of_r²SCAN's_area": {"ZBL": 4.1, "Kr–C": -4.6, "Molière": 10.0}, "nuclear_stopping": {"Cl on Tl": {"energy_in_the_laboratory_eV": 352, "eV_Å²": {"r²SCAN": 246.0, "ZBL": 256.0}}, "Tl on Cl": {"energy_in_the_laboratory_eV": 2030, "eV_Å²": {"r²SCAN": 1420.0, "ZBL": 1480.0}}}}, {"energy_eV": 1000, "area_Å²": {"r²SCAN": 1.5, "LDA": 1.5, "PBE0": 1.5, "ωB97M-V": 1.5, "Hartree–Fock": 1.51, "MP2": 1.51, "CCSD(T)": 1.51, "ZBL": 1.55, "Kr–C": 1.43, "Molière": 1.7}, "formulas'_errors_in_%_of_r²SCAN's_area": {"ZBL": 2.8, "Kr–C": -4.8, "Molière": 12.9}, "nuclear_stopping": {"Cl on Tl": {"energy_in_the_laboratory_eV": 1173, "eV_Å²": {"r²SCAN": 445.0, "ZBL": 457.0}}, "Tl on Cl": {"energy_in_the_laboratory_eV": 6765, "eV_Å²": {"r²SCAN": 2560.0, "ZBL": 2630.0}}}}, {"energy_eV": 3000, "area_Å²": {"r²SCAN": 0.769, "LDA": 0.766, "PBE0": 0.768, "ωB97M-V": 0.769, "Hartree–Fock": 0.77, "ZBL": 0.798, "Kr–C": 0.746, "Molière": 0.873}, "formulas'_errors_in_%_of_r²SCAN's_area": {"ZBL": 3.9, "Kr–C": -2.9, "Molière": 13.6}, "nuclear_stopping": {"Cl on Tl": {"energy_in_the_laboratory_eV": 3520, "eV_Å²": {"r²SCAN": 682.0, "ZBL": 708.0}}, "Tl on Cl": {"energy_in_the_laboratory_eV": 20296, "eV_Å²": {"r²SCAN": 3930.0, "ZBL": 4080.0}}}}]}, "electronic_states": {"about": "In r²SCAN. The screening is the energy as a share of the bare nuclei's repulsion. The spin is the excess of electrons with one spin over those with the other, or 2S. Where S² is well over S(S + 1), the determinant mixes several spin states, and its spin needn't be the true ground state's. Other methods' spins are given where their lowest configuration's differs. A dipole is positive if the second atom's end is. The next configuration's energy is over the lowest's, and is given only where one that was run lies within 1 eV. It has to differ in its numbers of σ, π, δ or φ electrons, or of doubly filled orbitals.", "values": [{"distance_Å": 0.3, "screening": 0.122, "electrons": "36 σ, 40 π, 18 δ, 4 φ", "spin": 2, "S²": 2.01, "highest_filled_level_eV": -4.06, "dipole_D": 3.91, "next_configuration_eV": 0.89, "starts_tried": 17}, {"distance_Å": 0.35, "screening": 0.0957, "electrons": "35 σ, 40 π, 19 δ, 4 φ", "spin": 2, "S²": 2.0, "highest_filled_level_eV": -2.3, "dipole_D": 1.22, "next_configuration_eV": 0.09, "starts_tried": 20}, {"distance_Å": 0.4, "screening": 0.0761, "electrons": "36 σ, 40 π, 18 δ, 4 φ", "spin": 2, "S²": 2.01, "highest_filled_level_eV": -3.3, "dipole_D": 4.31, "next_configuration_eV": 0.57, "starts_tried": 23}, {"distance_Å": 0.45, "screening": 0.0609, "electrons": "36 σ, 40 π, 18 δ, 4 φ", "spin": 2, "S²": 2.03, "highest_filled_level_eV": -3.06, "dipole_D": 3.22, "next_configuration_eV": 0.93, "starts_tried": 24}, {"distance_Å": 0.5, "screening": 0.0493, "electrons": "36 σ, 41 π, 17 δ, 4 φ", "spin": 2, "S²": 2.01, "highest_filled_level_eV": -2.38, "dipole_D": -0.2, "next_configuration_eV": 0.49, "starts_tried": 21}, {"distance_Å": 0.6, "screening": 0.0336, "electrons": "37 σ, 41 π, 16 δ, 4 φ", "spin": 2, "S²": 2.0, "highest_filled_level_eV": -2.71, "dipole_D": -3.15, "next_configuration_eV": 0.42, "starts_tried": 18}, {"distance_Å": 0.7, "screening": 0.0233, "electrons": "38 σ, 40 π, 16 δ, 4 φ", "spin": 0, "S²": 0.0, "highest_filled_level_eV": -3.59, "dipole_D": 0.3, "starts_tried": 9}, {"distance_Å": 0.8, "screening": 0.0161, "electrons": "38 σ, 40 π, 16 δ, 4 φ", "spin": 0, "S²": 0.0, "highest_filled_level_eV": -3.5, "dipole_D": 1.7, "starts_tried": 8}, {"distance_Å": 0.9, "screening": 0.0112, "electrons": "38 σ, 40 π, 16 δ, 4 φ", "spin": 0, "S²": 0.0, "highest_filled_level_eV": -3.62, "dipole_D": 1.18, "starts_tried": 8}, {"distance_Å": 1.0, "screening": 0.00793, "electrons": "38 σ, 40 π, 16 δ, 4 φ", "spin": 0, "S²": 0.0, "highest_filled_level_eV": -3.79, "dipole_D": 0.34, "starts_tried": 7}, {"distance_Å": 1.1, "screening": 0.00569, "electrons": "38 σ, 40 π, 16 δ, 4 φ", "spin": 0, "S²": 0.0, "highest_filled_level_eV": -3.91, "dipole_D": -0.44, "starts_tried": 7}, {"distance_Å": 1.2, "screening": 0.00409, "electrons": "38 σ, 40 π, 16 δ, 4 φ", "spin": 0, "S²": 0.0, "highest_filled_level_eV": -4.01, "dipole_D": -1.06, "starts_tried": 7}, {"distance_Å": 1.3, "screening": 0.00291, "electrons": "38 σ, 40 π, 16 δ, 4 φ", "spin": 0, "S²": 0.0, "highest_filled_level_eV": -4.12, "dipole_D": -1.49, "starts_tried": 7}, {"distance_Å": 1.4, "screening": 0.00202, "electrons": "38 σ, 40 π, 16 δ, 4 φ", "spin": 0, "S²": 0.0, "highest_filled_level_eV": -4.27, "dipole_D": -1.71, "starts_tried": 7}, {"distance_Å": 1.5, "screening": 0.00134, "electrons": "38 σ, 40 π, 16 δ, 4 φ", "spin": 0, "S²": 0.0, "highest_filled_level_eV": -4.48, "dipole_D": -1.7, "starts_tried": 7}, {"distance_Å": 1.6, "screening": 0.000833, "electrons": "38 σ, 40 π, 16 δ, 4 φ", "spin": 0, "S²": 0.0, "highest_filled_level_eV": -4.73, "dipole_D": -1.47, "starts_tried": 7}, {"distance_Å": 1.8, "screening": 0.000157, "electrons": "38 σ, 40 π, 16 δ, 4 φ", "spin": 0, "S²": 0.0, "highest_filled_level_eV": -5.34, "dipole_D": -0.54, "starts_tried": 6}, {"distance_Å": 2.0, "screening": -0.000222, "electrons": "38 σ, 40 π, 16 δ, 4 φ", "spin": 0, "S²": 0.0, "highest_filled_level_eV": -5.96, "dipole_D": 0.77, "starts_tried": 5}, {"distance_Å": 2.2, "screening": -0.000429, "electrons": "38 σ, 40 π, 16 δ, 4 φ", "spin": 0, "S²": 0.0, "highest_filled_level_eV": -6.45, "dipole_D": 2.23, "starts_tried": 5}]}, "convergence_with_the_basis": [{"distance_Å": 0.45, "r²SCAN_eV": {"double_zeta": 2709.1, "triple_zeta": 2683.0, "quadruple_zeta": 2679.8}, "triple_over_quadruple_in_%": 0.1}, {"distance_Å": 0.9, "r²SCAN_eV": {"double_zeta": 251.0, "triple_zeta": 246.6, "quadruple_zeta": 245.9}, "triple_over_quadruple_in_%": 0.3}, {"distance_Å": 1.4, "r²SCAN_eV": {"double_zeta": 29.37, "triple_zeta": 28.58, "quadruple_zeta": 28.48}, "triple_over_quadruple_in_%": 0.3}, {"distance_Å": 1.8, "r²SCAN_eV": {"double_zeta": 1.828, "triple_zeta": 1.733, "quadruple_zeta": 1.706}, "triple_over_quadruple_in_%": 1.6}], "against_VASP": {"about": "How close VASP's PAW files can come. These are other runs than those above: r²SCAN without spin and with Fermi smearing of 0.3 eV, for the pair and its atoms, so that both codes treat spin and occupations alike. The values are free energies. VASP had its PBE-made files, a cubic box of 11 Å and the stated cutoff. Its error is against PySCF with all electrons, and includes those of its frozen cores, its overlapping spheres, its cutoff and its box, and that of PySCF's basis. The box's reached 3.5% in tests with Cs, at 3 eV. VASP's error is given as a percentage only where the all-electron repulsion is over 3 eV. A null is a run that didn't converge or finish, as VASP's may not where its spheres overlap far.", "values": [{"distance_Å": 1.0, "all_electrons_eV": 157.6, "VASP_eV": {"Cl and Tl at 400 eV": 112.8, "Cl and Tl_d at 400 eV": 157.9, "Cl_h and Tl_sv_GW at 900 eV": 144.0}, "error_in_%": {"Cl and Tl at 400 eV": -28.4, "Cl and Tl_d at 400 eV": 0.2, "Cl_h and Tl_sv_GW at 900 eV": -8.6}}, {"distance_Å": 1.1, "all_electrons_eV": 102.9, "VASP_eV": {"Cl and Tl at 400 eV": 90.26, "Cl and Tl_d at 400 eV": 109.9, "Cl_h and Tl_sv_GW at 900 eV": 98.62}, "error_in_%": {"Cl and Tl at 400 eV": -12.3, "Cl and Tl_d at 400 eV": 6.8, "Cl_h and Tl_sv_GW at 900 eV": -4.2}}, {"distance_Å": 1.2, "all_electrons_eV": 67.99, "VASP_eV": {"Cl and Tl at 400 eV": 71.63, "Cl and Tl_d at 400 eV": 74.29, "Cl_h and Tl_sv_GW at 900 eV": 67.01}, "error_in_%": {"Cl and Tl at 400 eV": 5.3, "Cl and Tl_d at 400 eV": 9.3, "Cl_h and Tl_sv_GW at 900 eV": -1.4}}, {"distance_Å": 1.3, "all_electrons_eV": 44.79, "VASP_eV": {"Cl and Tl at 400 eV": 55.18, "Cl and Tl_d at 400 eV": 48.31, "Cl_h and Tl_sv_GW at 900 eV": 44.72}, "error_in_%": {"Cl and Tl at 400 eV": 23.2, "Cl and Tl_d at 400 eV": 7.8, "Cl_h and Tl_sv_GW at 900 eV": -0.2}}, {"distance_Å": 1.4, "all_electrons_eV": 29.03, "VASP_eV": {"Cl and Tl at 400 eV": 40.23, "Cl and Tl_d at 400 eV": 30.4, "Cl_h and Tl_sv_GW at 900 eV": 29.07}, "error_in_%": {"Cl and Tl at 400 eV": 38.6, "Cl and Tl_d at 400 eV": 4.7, "Cl_h and Tl_sv_GW at 900 eV": 0.1}}, {"distance_Å": 1.5, "all_electrons_eV": 18.22, "VASP_eV": {"Cl and Tl at 400 eV": 27.48, "Cl and Tl_d at 400 eV": 18.52, "Cl_h and Tl_sv_GW at 900 eV": 18.21}, "error_in_%": {"Cl and Tl at 400 eV": 50.9, "Cl and Tl_d at 400 eV": 1.7, "Cl_h and Tl_sv_GW at 900 eV": 0.0}}, {"distance_Å": 1.6, "all_electrons_eV": 10.78, "VASP_eV": {"Cl and Tl at 400 eV": 17.57, "Cl and Tl_d at 400 eV": 10.73, "Cl_h and Tl_sv_GW at 900 eV": 10.75}, "error_in_%": {"Cl and Tl at 400 eV": 63.0, "Cl and Tl_d at 400 eV": -0.4, "Cl_h and Tl_sv_GW at 900 eV": -0.3}}, {"distance_Å": 1.8, "all_electrons_eV": 2.193, "VASP_eV": {"Cl and Tl at 400 eV": 5.266, "Cl and Tl_d at 400 eV": 2.129, "Cl_h and Tl_sv_GW at 900 eV": 2.167}}, {"distance_Å": 2.0, "all_electrons_eV": -1.739, "VASP_eV": {"Cl and Tl at 400 eV": -0.502, "Cl and Tl_d at 400 eV": -1.758, "Cl_h and Tl_sv_GW at 900 eV": -1.756}}, {"distance_Å": 2.2, "all_electrons_eV": -3.407, "VASP_eV": {"Cl and Tl at 400 eV": -2.979, "Cl and Tl_d at 400 eV": -3.418, "Cl_h and Tl_sv_GW at 900 eV": -3.425}}]}, "run_times": ["a free atom's levels in PySCF, in r²SCAN and then Hartree–Fock, to choose its frozen core, 2 runs (1 atoms): 2 to 9 s each on 16 vCPUs (AMD EPYC).", "all-electron runs of a free atom in PySCF: a search of its configurations in r²SCAN, and then LDA, PBE0, ωB97M-V, Hartree–Fock, MP2 and CCSD(T), 2 runs (1 atoms): 6 to 54 s each on 16 vCPUs (AMD EPYC).", "all-electron runs of the pair at each distance in PySCF: a search of its configurations in r²SCAN, and then LDA, PBE0, ωB97M-V, Hartree–Fock, MP2 and CCSD(T) (2 atoms): 2,646 s on 32 vCPUs (AMD EPYC).", "a search of the pair's configurations, in all-electron Hartree–Fock in PySCF (2 atoms): 760 s on 16 vCPUs (Intel Xeon).", "all-electron r²SCAN single points without spin in PySCF, of the pair and its atoms (2 atoms): 101 s on 16 vCPUs (AMD EPYC)."]}